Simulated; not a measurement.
{"formula": "RhIr7", "space_group": "Fm-3m", "property": "plasma frequency and Fermi velocity", "method": {"name": "r²SCAN", "program": "The DFT code and BoltzTraP2 26.3.1", "known_error": "In our tests on 28 metals, its plasma frequencies missed the measured ones by 13% in the median and were mostly too high, most of all in the magnets Fe and FeSn, at 1.7 and 2.6 times the measured."}, "notes": ["BoltzTraP2 interpolated the bands from 413 irreducible k-points. The sums over the Fermi surface are at 300 K, without spin–orbit coupling. The plasma frequency is Drude's, unscreened. All electrons are taken to have one mean free path λ, which isn't calculated. Correlations that make electrons heavier are left out."], "values": {"plasma_frequency_eV": 9.69, "rms_fermi_velocity_1e5_m_per_s": 7.4, "resistivity_times_mean_free_path_1e-16_ohm_m2": 4.08}, "structure": {"cell": {"a": 7.678}, "sites": [["Rh", "4a", 0, 0, 0], ["Ir", "4b", 0.5, 0.5, 0.5], ["Ir", "24d", 0, 0.25, 0.25]], "relaxed_in": "r²SCAN", "starting_structure": "a calculated one from the Alexandria database"}, "ground_state": {"method": "r²SCAN", "program": "dft", "energy_above_hull_meV_per_atom": 3, "magnetic_order": "none"}, "notes_on_the_results": {"notes": ["On their own k-mesh, these sums have 0.93 states per eV and atom at the Fermi level."]}, "run_times": {"this_property": ["r²SCAN single point with band energies, 3 runs (8 atoms, 7×7×7 k-mesh): from 7 s (bands at 35 k-points) to 13 s (bands at 165 k-points) on 4 vCPUs (AMD EPYC), summing to 30 s.", "r²SCAN single point with band energies, 4 runs (8 atoms, 7×7×7 k-mesh): from 11 s (bands at 320 k-points) to 12 s (bands at 413 k-points) on 16 vCPUs (AMD EPYC), summing to 46 s.", "BoltzTraP2, band interpolation and Boltzmann transport, 4 runs (8 atoms, 16 bands): from 17 s (72 irreducible k-points) to 24 s (35 irreducible k-points) on 4 vCPUs (AMD EPYC), summing to 84 s.", "Together these used 20 vCPU-minutes."]}}